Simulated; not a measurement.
{"formula": "TiTaF", "space_group": "Cm", "property": "one free layer's structure and bands, and the energy to peel it off the crystal", "method": {"name": "r²SCAN+rVV10", "program": "dft", "known_error": "In our tests its exfoliation energies lay within the wide scatter of measurements for three crystals and 35% under the one measurement for a fourth, and of gapless layers only graphene has been compared, whose work function it put 0.3 eV too low."}, "notes": ["The layer's values leave out spin–orbit coupling.", "The shortest contact between the crystal's layers is F–F.", "The layer was relaxed with about 14 Å of vacuum between its images, keeping its symmetry, and wasn't tested for distortions or unstable vibrations. Its cell is converged to about 0.3% by its stress, with any steps made between relaxations in fixed cells.", "The space group and the ground state are the bulk crystal's, as are the sizes of the errors in the later notes, though their warnings about the method hold for the layer too."], "structure": {"free_layer": {"layer_group_in_its_standard_setting": "cm2e", "cell": {"a": 2.88, "b": 2.88, "gamma": 115.92}, "columns": ["element", "x", "y", "height_Å"], "atoms": [["Ti", 0.9978, 0.5022, -3.501], ["Ti", 0.4978, 0.0022, 3.501], ["Ta", 0.5704, 0.9297, -1.214], ["Ta", 0.0703, 0.4296, 1.214], ["F", 0.3353, 0.1647, -4.736], ["F", 0.8353, 0.6647, 4.736]], "relaxed_in": "r²SCAN+rVV10"}, "bulk_crystal": {"cell": {"a": 4.884, "b": 3.065, "c": 11.762, "beta": 93.14}, "sites": [["Ti", "2a", 0, 0, 0], ["Ti", "2a", 0.4201, 0, 0.4056], ["Ta", "2a", 0.0216, 0, 0.5997], ["Ta", "2a", 0.5489, 0, 0.8059], ["F", "2a", 0.3516, 0, 0.1047], ["F", "2a", 0.7442, 0, 0.301]], "relaxed_in": "r²SCAN+rVV10", "starting_structure": "a calculated one from the Alexandria database"}}, "values": {"exfoliation_energy_meV_per_Å2": 22.5, "exfoliation_energy_meV_per_atom": 28, "layer_band_gap_eV": 0.0, "layer_states_at_fermi_level_per_eV_per_atom": 0.74, "layer_work_function_eV": 4.73, "layer_magnetic_order": "none", "layer_thickness_between_outermost_nuclei_Å": 9.47, "layer_strain_when_freed_percent": {"least": -0.3, "greatest": 0.0}, "layer_spacing_in_the_crystal_Å": 11.74, "shortest_contact_between_layers_Å": 2.84}, "ground_state": {"method": "r²SCAN+rVV10", "program": "dft", "energy_above_hull_meV_per_atom": 69, "magnetic_order": "none"}, "run_times": {"this_property": ["r²SCAN+rVV10 single point, 5 runs (6 atoms): from 14 s to 30 s (both of those: 2,166 k-points) on 16 vCPUs (AMD EPYC), summing to 2.1 min.", "r²SCAN+rVV10 single point, 2 runs (6 atoms, 361 k-points, cell with vacuum): 22 to 24 s each on 4 vCPUs (AMD EPYC).", "r²SCAN+rVV10 relaxation in a fixed cell, 4 runs (6 atoms, 361 k-points, cell with vacuum): from 10 s (4 steps) to 17 s (5 steps) on 16 vCPUs (AMD EPYC), summing to 57 s.", "r²SCAN+rVV10 single point with band energies (6 atoms, 361 k-points, bands at 259 k-points, cell with vacuum): 14 s on 16 vCPUs (AMD EPYC).", "Together these used 56 vCPU-minutes."]}}